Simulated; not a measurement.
{"series": "Ions by the loss of F from MoFₙ(OH), in the gas", "what_changes": "the number of F ligands, n", "about": "These values are gathered from the members' own records, and the series may have further members that aren't given here. A pair of members is compared in the methods that have both. The methods disagree on it if two put it in opposite orders, each by more than any stated margin, and it's otherwise too close to tell if one is within that margin. Signs are counted likewise. A percentage is null where the mean size is within the margin. Agreement between methods doesn't show that they're right.", "quantities": [{"quantity": "the threshold at 0 K of dissociative attachment, with the electron on what is lost, in eV", "methods_and_checks": ["A threshold is the least energy that an electron has to bring for the parts at rest, with no barrier or resonance calculated, and a negative one means that the step gives out energy. Single points in PySCF, in a triple-zeta basis with diffuse functions (quadruple zeta for CCSD(T)), on ωB97X-D3(BJ) structures, with a shared spin–orbit shift and, unless the value is vertical, zero-point energy. A member may never have been made. Each ion has the lowest form that any start reached. Other isomers weren't searched for, and may lie lower. Thresholds of attachment aren't checked against measurements."], "members": [{"member": "e⁻ + MoF(OH) → Mo(OH) + F⁻", "ωB97M-V": 2.07, "PBE0-D3(BJ)": 2.05, "r²SCAN-D4": 2.11, "B2GP-PLYP-D3(BJ)": 2.07, "CCSD(T)": 2.07}, {"member": "e⁻ + MoF2(OH) → MoF(OH) + F⁻", "ωB97M-V": 2.18, "PBE0-D3(BJ)": 2.17, "r²SCAN-D4": 2.25, "B2GP-PLYP-D3(BJ)": 2.14, "CCSD(T)": 2.13}, {"member": "e⁻ + MoF4(OH) → MoF3(OH) + F⁻", "ωB97M-V": 0.91, "PBE0-D3(BJ)": 1.0, "r²SCAN-D4": 1.35, "B2GP-PLYP-D3(BJ)": 0.98, "CCSD(T)": 0.99}, {"member": "e⁻ + MoF5(OH) → MoF4(OH) + F⁻", "ωB97M-V": -0.01, "PBE0-D3(BJ)": 0.17, "r²SCAN-D4": 0.64, "B2GP-PLYP-D3(BJ)": 0.2, "CCSD(T)": 0.13}], "agreement": {"margin": 0.05, "all methods": {"on_each_member's_sign": {"agree": 3, "disagree": 0, "too_close_to_tell": 1}, "on_each_pair's_order": {"agree": 6, "disagree": 0}}, "PBE0-D3(BJ) against ωB97M-V": {"on_each_member's_sign": {"agree": 3, "disagree": 0, "too_close_to_tell": 1}, "on_each_pair's_order": {"agree": 6, "disagree": 0}, "mean_difference": 0.06, "mean_absolute_difference_as_percent_of_the_mean_size": 5.8, "mean_absolute_difference_in_changes_between_members_as_percent_of_their_mean_size": 9.1}, "r²SCAN-D4 against ωB97M-V": {"on_each_member's_sign": {"agree": 3, "disagree": 0, "too_close_to_tell": 1}, "on_each_pair's_order": {"agree": 6, "disagree": 0}, "mean_difference": 0.3, "mean_absolute_difference_as_percent_of_the_mean_size": 23.2, "mean_absolute_difference_in_changes_between_members_as_percent_of_their_mean_size": 28.5}, "B2GP-PLYP-D3(BJ) against ωB97M-V": {"on_each_member's_sign": {"agree": 3, "disagree": 0, "too_close_to_tell": 1}, "on_each_pair's_order": {"agree": 6, "disagree": 0}, "mean_difference": 0.06, "mean_absolute_difference_as_percent_of_the_mean_size": 6.2, "mean_absolute_difference_in_changes_between_members_as_percent_of_their_mean_size": 10.6}, "CCSD(T) against ωB97M-V": {"on_each_member's_sign": {"agree": 3, "disagree": 0, "too_close_to_tell": 1}, "on_each_pair's_order": {"agree": 6, "disagree": 0}, "mean_difference": 0.0425, "mean_absolute_difference_as_percent_of_the_mean_size": 5.2, "mean_absolute_difference_in_changes_between_members_as_percent_of_their_mean_size": 8.4}}}, {"quantity": "the threshold at 0 K of dissociative ionisation, in eV", "methods_and_checks": ["A threshold is the least energy that an electron has to bring for the parts at rest, with no barrier or resonance calculated, and a negative one means that the step gives out energy. Single points in PySCF, in a triple-zeta basis with diffuse functions (quadruple zeta for CCSD(T)), on ωB97X-D3(BJ) structures, with a shared spin–orbit shift and, unless the value is vertical, zero-point energy. A member may never have been made. Each ion has the lowest form that any start reached. Other isomers weren't searched for, and may lie lower. The check that follows covers only the members that are marked as within it. On 16 measured thresholds of dissociative ionisation (of halomethanes, three hydrides and three carbonyls), ωB97M-V is off by a mean of 0.25 eV (2.1%), which passes the limit of 3% that was set beforehand, as do its trends."], "members": [{"member": "e⁻ + MoF(OH) → Mo(OH)⁺ + F + 2 e⁻", "ωB97M-V": 12.8, "PBE0-D3(BJ)": 12.84, "r²SCAN-D4": 13.15, "B2GP-PLYP-D3(BJ)": 12.89, "CCSD(T)": 13.0}, {"member": "e⁻ + MoF2(OH) → MoF(OH)⁺ + F + 2 e⁻", "ωB97M-V": 13.38, "PBE0-D3(BJ)": 13.29, "r²SCAN-D4": 13.36, "B2GP-PLYP-D3(BJ)": 13.29, "CCSD(T)": 13.31}, {"member": "e⁻ + MoF5(OH) → MoF4(OH)⁺ + F + 2 e⁻", "note": "MoF4(OH)⁺ keeps 2 imaginary modes, of up to 104i cm⁻¹, which pushing the atoms that way didn't remove.", "ωB97M-V": 12.99, "PBE0-D3(BJ)": 12.9, "r²SCAN-D4": 13.11, "B2GP-PLYP-D3(BJ)": 12.98, "CCSD(T)": 13.05}], "agreement": {"margin": 0.05, "all methods": {"on_each_member's_sign": {"agree": 3, "disagree": 0}, "on_each_pair's_order": {"agree": 2, "disagree": 0, "too_close_to_tell": 1}}, "PBE0-D3(BJ) against ωB97M-V": {"on_each_member's_sign": {"agree": 3, "disagree": 0}, "on_each_pair's_order": {"agree": 3, "disagree": 0}, "mean_difference": -0.0467, "mean_absolute_difference_as_percent_of_the_mean_size": 0.6, "mean_absolute_difference_in_changes_between_members_as_percent_of_their_mean_size": 22.4}, "r²SCAN-D4 against ωB97M-V": {"on_each_member's_sign": {"agree": 3, "disagree": 0}, "on_each_pair's_order": {"agree": 2, "disagree": 0, "too_close_to_tell": 1}, "mean_difference": 0.15, "mean_absolute_difference_as_percent_of_the_mean_size": 1.3, "mean_absolute_difference_in_changes_between_members_as_percent_of_their_mean_size": 63.8}, "B2GP-PLYP-D3(BJ) against ωB97M-V": {"on_each_member's_sign": {"agree": 3, "disagree": 0}, "on_each_pair's_order": {"agree": 3, "disagree": 0}, "mean_difference": -0.00333, "mean_absolute_difference_as_percent_of_the_mean_size": 0.5, "mean_absolute_difference_in_changes_between_members_as_percent_of_their_mean_size": 31.0}, "CCSD(T) against ωB97M-V": {"on_each_member's_sign": {"agree": 3, "disagree": 0}, "on_each_pair's_order": {"agree": 2, "disagree": 0, "too_close_to_tell": 1}, "mean_difference": 0.0633, "mean_absolute_difference_as_percent_of_the_mean_size": 0.8, "mean_absolute_difference_in_changes_between_members_as_percent_of_their_mean_size": 46.6}}}, {"quantity": "the threshold at 0 K of dissociative attachment, with the electron on what remains, in eV", "methods_and_checks": ["A threshold is the least energy that an electron has to bring for the parts at rest, with no barrier or resonance calculated, and a negative one means that the step gives out energy. Single points in PySCF, in a triple-zeta basis with diffuse functions (quadruple zeta for CCSD(T)), on ωB97X-D3(BJ) structures, with a shared spin–orbit shift and, unless the value is vertical, zero-point energy. A member may never have been made. Each ion has the lowest form that any start reached. Other isomers weren't searched for, and may lie lower. Thresholds of attachment aren't checked against measurements."], "members": [{"member": "e⁻ + MoF(OH) → Mo(OH)⁻ + F", "ωB97M-V": 4.67, "PBE0-D3(BJ)": 4.76, "r²SCAN-D4": 4.9, "B2GP-PLYP-D3(BJ)": 4.79, "CCSD(T)": 4.61}, {"member": "e⁻ + MoF2(OH) → MoF(OH)⁻ + F", "note": "The methods disagree on the spin of MoF(OH)⁻: the quartet is lower in ωB97M-V, by up to 0.15 eV. The relaxed MoF(OH)⁻ is taken as the sextet in every method.", "ωB97M-V": 4.64, "PBE0-D3(BJ)": 4.44, "r²SCAN-D4": 4.64, "B2GP-PLYP-D3(BJ)": 4.57, "CCSD(T)": 4.47}, {"member": "e⁻ + MoF5(OH) → MoF4(OH)⁻ + F", "note": "CCSD(T) is unsure, since its triples move it by 1.00 eV for this value.", "ωB97M-V": 0.33, "PBE0-D3(BJ)": 0.56, "r²SCAN-D4": 1.36, "B2GP-PLYP-D3(BJ)": 0.66, "CCSD(T)": 0.47}], "agreement": {"margin": 0.05, "all methods": {"on_each_member's_sign": {"agree": 3, "disagree": 0}, "on_each_pair's_order": {"agree": 2, "disagree": 0, "too_close_to_tell": 1}}, "PBE0-D3(BJ) against ωB97M-V": {"on_each_member's_sign": {"agree": 3, "disagree": 0}, "on_each_pair's_order": {"agree": 2, "disagree": 0, "too_close_to_tell": 1}, "mean_difference": 0.04, "mean_absolute_difference_as_percent_of_the_mean_size": 5.4, "mean_absolute_difference_in_changes_between_members_as_percent_of_their_mean_size": 9.9}, "r²SCAN-D4 against ωB97M-V": {"on_each_member's_sign": {"agree": 3, "disagree": 0}, "on_each_pair's_order": {"agree": 2, "disagree": 0, "too_close_to_tell": 1}, "mean_difference": 0.42, "mean_absolute_difference_as_percent_of_the_mean_size": 13.1, "mean_absolute_difference_in_changes_between_members_as_percent_of_their_mean_size": 23.7}, "B2GP-PLYP-D3(BJ) against ωB97M-V": {"on_each_member's_sign": {"agree": 3, "disagree": 0}, "on_each_pair's_order": {"agree": 2, "disagree": 0, "too_close_to_tell": 1}, "mean_difference": 0.127, "mean_absolute_difference_as_percent_of_the_mean_size": 5.4, "mean_absolute_difference_in_changes_between_members_as_percent_of_their_mean_size": 9.2}, "CCSD(T) against ωB97M-V": {"on_each_member's_sign": {"agree": 3, "disagree": 0}, "on_each_pair's_order": {"agree": 2, "disagree": 0, "too_close_to_tell": 1}, "mean_difference": -0.03, "mean_absolute_difference_as_percent_of_the_mean_size": 3.8, "mean_absolute_difference_in_changes_between_members_as_percent_of_their_mean_size": 7.1}}}]}